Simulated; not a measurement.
{"formula": "Sr2MgPd4Sn3", "space_group": "P-4m2", "property": "plasma frequency and Fermi velocity", "method": {"name": "r²SCAN", "program": "The DFT code and BoltzTraP2 26.3.1", "known_error": "In our tests on 28 metals, its plasma frequencies missed the measured ones by 13% in the median and were mostly too high, most of all in the magnets Fe and FeSn, at 1.7 and 2.6 times the measured."}, "notes": ["BoltzTraP2 interpolated the bands from 594 irreducible k-points. The sums over the Fermi surface are at 300 K, without spin–orbit coupling. The plasma frequency is Drude's, unscreened. All electrons are taken to have one mean free path λ, which isn't calculated. Correlations that make electrons heavier are left out."], "structure": {"cell": {"a": 4.617, "c": 10.786}, "sites": [["Sr", "2g", 0, 0.5, 0.2578], ["Mg", "1a", 0, 0, 0], ["Pd", "1c", 0.5, 0.5, 0.5], ["Pd", "1d", 0, 0, 0.5], ["Pd", "2g", 0, 0.5, 0.8702], ["Sn", "1b", 0.5, 0.5, 0], ["Sn", "2g", 0, 0.5, 0.6244]], "relaxed_in": "r²SCAN", "starting_structure": "a calculated one from the Alexandria database"}, "values": {"plasma_frequency_eV": 4.48, "rms_fermi_velocity_1e5_m_per_s": 5.81, "resistivity_times_mean_free_path_1e-16_ohm_m2": 15.1, "lowest_plasma_frequency_eV": 3.69, "highest_plasma_frequency_eV": 4.83, "resistivity_times_mean_free_path_along_best_axis_1e-16_ohm_m2": 12.7, "resistivity_times_mean_free_path_along_worst_axis_1e-16_ohm_m2": 24.6}, "ground_state": {"method": "r²SCAN", "program": "dft", "energy_above_hull_meV_per_atom": 17, "magnetic_order": "none"}, "notes_on_the_results": {"notes": ["The plasma frequency is 4.83 eV in the ab plane and 3.69 along c, with a root mean square of 4.48. On their own k-mesh, these sums have 0.52 states per eV and atom at the Fermi level.", "The resistivity times λ is 12.7 × 10⁻¹⁶ Ω m² in the ab plane and 24.6 along c, with a harmonic mean of 15.1."]}, "run_times": {"this_property": ["r²SCAN single point with band energies (10 atoms, 196 k-points, bands at 40 k-points): 34 s on 4 vCPUs (AMD EPYC).", "r²SCAN single point with band energies, 6 runs (10 atoms, 196 k-points): from 16 s (bands at 98 k-points) to 46 s (bands at 320 k-points) on 16 vCPUs (AMD EPYC), summing to 3.2 min.", "BoltzTraP2, band interpolation and Boltzmann transport, 4 runs (10 atoms, 8 bands): from 4 s (40 irreducible k-points) to 7 s (594 irreducible k-points) on 4 vCPUs (Intel Xeon), summing to 21 s.", "Together these used 56 vCPU-minutes."]}}